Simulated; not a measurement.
{"formula": "Sr2CrWO6", "space_group": "I4/mmm", "property": "refractive index and optical absorption", "method": {"name": "r²SCAN+U by independent particles, moved to HSE06's gap, without excitons, local fields, phonons or spin–orbit coupling", "program": "dft", "known_error": "We have no test on magnets, and in our tests on 54 other crystals with direct gaps over 1.2 eV, it missed the refractive index measured below the gap by 3% on average."}, "notes": ["Those differ slightly, which adds to the error of any difference between the runs, and can by itself fail a check.", "In a magnet one shift for all transitions is crude, and those within an ion's own shell, which colour many such crystals, are missing. If p, d or f levels of W form a band edge, spin–orbit coupling mixes them, which can brighten a weak or forbidden transition, though not one that parity forbids, and can shrink the spread between polarisations.", "Spin–orbit coupling, which is left out, may change the gap and this spectrum.", "The onsets share the error of HSE06's gap. In our tests on 44 magnetic insulators of 3d metals, HSE06 missed the measured gap, mostly an edge of absorption, by 0.7 eV on average, and was usually too wide.", "The remaining notes are on the crystal's structure and ground state.", "The gap in r²SCAN+U may be too narrow, but a U on Mo or W can also open a gap in a crystal that is really a metal.", "The magnetic orders were compared without spin–orbit coupling, which is strong on W, and can change which is lowest.", "r²SCAN+U can choose the wrong magnetic order, or give one to a crystal that really has none."], "caution": "Some of these results are doubtful; see the notes after them.", "structure": {"cell": {"a": 5.614, "c": 7.72}, "sites": [["Sr", "4d", 0, 0.5, 0.25], ["Cr", "2a", 0, 0, 0], ["W", "2b", 0, 0, 0.5], ["O", "4e", 0, 0, 0.2539], ["O", "8h", 0.2483, 0.2483, 0]], "relaxed_in": "r²SCAN+U (U = 1 eV on Cr and 3 eV on W)", "starting_structure": "a calculated one from the Materials Project"}, "values": {"refractive_index_at_long_wavelengths": 2.3, "electronic_permittivity": 5.31, "refractive_index_at_589_nm": 2.46, "refractive_index_at_589_nm_by_polarisation": {"across c": 2.44, "along c": 2.51}, "birefringence_at_long_wavelengths": 0.061, "birefringence_at_589_nm": 0.067, "abbe_number": null, "onset_of_direct_absorption_at_1_per_μm_eV": 2.7, "onset_above_band_gap_eV": 1.9, "onset_of_direct_absorption_at_10_per_μm_eV": 3.04, "direct_absorption_at_589_nm_per_μm": 0.11, "efficiency_of_an_ideal_solar_cell_0.5_μm_thick_by_direct_absorption_percent": 2.6}, "ground_state": {"method": "r²SCAN+U", "program": "dft", "energy_above_hull_meV_per_atom": 18, "magnetic_order": "antiferromagnetic"}, "notes_on_the_results": {"notes": ["Every transition is moved down by 0.02 eV, which makes the least direct gap 0.85 eV, as in HSE06. The band gap in HSE06 is 0.80 eV, and without phonons nothing is absorbed between the two.", "The transition across r²SCAN+U's least direct gap is forbidden or nearly so: its Kane energy 2|p|²/m is under 0.01 eV. No transition at that point up to 3.0 eV higher has a mean Kane energy of 1 eV.", "Direct absorption that is under 1 per μm, but can still matter in a thick piece, begins at the least direct gap of 0.85 eV.", "Some polarisation reaches 1 per μm at 2.69 eV, and at 3.15 eV all of them do, a spread of 0.46 eV. By axis, it is first reached at 2.69 eV across c and 3.15 eV along c.", "Up to 8 eV, the mean ε₂, smoothed, has 5 peaks, of which the lowest in energy and the most prominent are 5.5 at 3.3 eV, 6.8 at 5.1 eV, 5.8 at 5.7 eV and 4.2 at 7.3 eV.", "Light of 589 nm lies above the direct gap, so the index there is the real part of a complex one, which we haven't tested and which can change fast with the wavelength. The mean index rises by 0.1955 from 656 to 486 nm, for an Abbe number of 7.5, which doesn't count, since the crystal absorbs at or near those wavelengths.", "Sunlight (AM1.5G) offers 54.7 mA/cm² above the band gap of 0.80 eV, of which a film 500 nm thick on a mirror, with no reflection at its front, absorbs 6.1 by direct transitions. With only the radiative loss of a perfect absorber with that gap, a film's efficiency would be 2.6%.", "HSE06 can hold up moments and open a false gap in a compound of a 4d or 5d metal that is really a metal, as many ruthenates and molybdates are.", "The remaining notes are on the crystal's structure and ground state.", "The lowest calculated mixture of competing phases rests on the fitted energy of W, with which that metal's compounds are usually off by 0.1 eV for each of its atoms, and seldom by over 0.3. Alloys and other metal-rich compounds of W are left out in r²SCAN+U, and one of them might lower the mixture."]}, "run_times": {"this_property": ["HSE06 single point with band energies (20 atoms, 32 k-points, bands at 3 k-points, spin-polarised): 50 s on 16 vCPUs (AMD EPYC).", "PBEsol+U single point, 2 runs (20 atoms, 18 k-points, spin-polarised): 7 to 8 s each on 4 vCPUs (AMD EPYC).", "PBEsol+U search for the lowest filling of the orbitals (20 atoms, 18 k-points, spin-polarised, light settings): 26 s on 4 vCPUs (AMD EPYC).", "HSE06 single point with band energies (20 atoms, 32 k-points, bands at 3 k-points, spin-polarised): 1.9 min on 16 vCPUs (AMD EPYC).", "r²SCAN+U single point with independent-particle optics (20 atoms, 150 k-points, 95 empty bands, spin-polarised): 17 min on 4 vCPUs (AMD EPYC).", "r²SCAN+U single point with independent-particle optics (20 atoms, 150 k-points, 1 k-point for the optics, 66 empty bands, spin-polarised): 28 s on 16 vCPUs (AMD EPYC).", "Together these used 2.0 vCPU-hours."]}}